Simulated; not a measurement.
{"formula": "NiGeTeO6", "space_group": "P-31c", "property": "band gap and magnetic moments under pressure", "method": {"name": "r²SCAN+U (U = 2.4 eV on Ni), from cells of slightly less and more volume with the shape and atoms relaxed, at 0 K", "program": "dft", "known_error": "In our tests of r²SCAN on nine mostly stiff crystals without moments, the gap's dE/d ln V was on average 1.0 eV from the measured one and its dE/dP 7 meV per GPa, though a soft crystal's error per GPa can be many times that, and those tests say nothing of a magnet's slopes."}, "notes": ["The slopes leave out spin–orbit coupling, which can change them.", "The remaining notes are on the crystal's structure and ground state.", "In our tests on oxides of divalent Mn or Ni, the gap in r²SCAN with a U was mostly too narrow, by up to 1.8 eV.", "r²SCAN+U can choose the wrong magnetic order, or give one to a crystal that really has none."], "caution": "Some of these results are doubtful; see the notes after them.", "values": {"gap_slope_with_pressure_meV_per_GPa": 26.5, "gap_slope_with_log_volume_eV": -3.98, "least_direct_gap_slope_with_log_volume_eV": null, "log_moment_slope_with_log_volume": -0.02, "hydrostatic_bulk_modulus_GPa": 150}, "structure": {"cell": {"a": 4.97, "c": 8.908}, "sites": [["Ni", "2b", 0, 0, 0], ["Ge", "2c", "1/3", "2/3", 0.25], ["Te", "2d", "2/3", "1/3", 0.25], ["O", "12i", 0.005, 0.3579, 0.1335]], "relaxed_in": "r²SCAN+U (U = 2.4 eV on Ni)", "starting_structure": "a calculated one from the Alexandria database"}, "ground_state": {"method": "r²SCAN+U", "program": "dft", "energy_above_hull_meV_per_atom": 18, "band_gap_eV": 2.91, "band_gap_with_spin_orbit_eV": 2.92, "magnetic_order": "antiferromagnetic"}, "notes_on_the_results": {"notes": ["With 2% less and more volume (steps of 0.02 in ln V), and the shape and atoms relaxed, in the same magnetic order, the pressure changes by +3.16 and −2.85 GPa, which is a bulk modulus of 150 GPa. Each 1% of volume changes a by 0.21% and c by 0.59%.", "The r²SCAN+U gap changes by +79 meV when squeezed and by −80 meV when stretched, so dE/d ln V is −3.98 eV and dE/dP is 26.5 meV per GPa.", "The least direct gap changes by +103 meV when squeezed and by −114 meV when stretched. Those make no single slope. The squeezed side alone gives a dE/d ln V of −5.14 eV and the stretched side −5.70, and neither counts as a result.", "The integral of the spin density's size, which is 0.22 μB per atom, changes by +0.03% when squeezed and by −0.03% when stretched, so d ln m/d ln V is −0.02."]}, "run_times": {"this_property": ["r²SCAN+U relaxation in a fixed cell, 5 runs (18 atoms, 320 k-points, spin-polarised): from 20 s (1 step) to 41 s (2 steps) on 16 vCPUs (AMD EPYC), summing to 2.7 min.", "r²SCAN+U single point with band energies, 3 runs (18 atoms, 320 k-points, bands at 32 k-points, spin-polarised): 19 to 21 s each on 16 vCPUs (AMD EPYC), summing to 60 s.", "Together these used 59 vCPU-minutes."]}}